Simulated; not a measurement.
{"property": "how strain changes a hop's barrier", "host": "rutile GeO2", "formula": "GeO2", "defect": "Cl on a site of O paired with a vacancy of O", "symbol": "Cl_O–v_O", "method": "Plane-wave PAW DFT, in a supercell of 144 sites with one k-point away from Γ, Gaussian smearing of 0.01 eV and no symmetry, at 0 K and without vibrations, dispersion or spin–orbit coupling. The starts are the lowest form and the highest saddle of the lowest path for long-range travel that a search with elastic bands had found in r²SCAN, without strain and with an older build. That path keeps the vacancy within 4.3 Å of the guest. r²SCAN relaxed the atoms to 0.005 eV/Å without strain, and to 0.01 at each strain of the series. The saddle, to twice those forces, came from a minimum-mode search that tested its curvature and order once but not its ends, and was mostly followed by relaxations across that mode and our own Newton steps along it. HSE06, PBEsol and DD-r²SCAN each moved the atoms again, without strain. Each method has its own lattice and elastic constants, and its cutoff's middle is 570 eV in r²SCAN, 510 eV in HSE06, 510 eV in PBEsol and 570 eV in DD-r²SCAN. DD-r²SCAN is a dielectric-dependent global hybrid on r²SCAN, whose 24.9% of exact exchange is the inverse of r²SCAN's optical permittivity. Each relaxed cell was searched for lower electronic states. A strained one starts from the unstrained structure and magnetic order, so another form may come lower under strain. Dipoles come from the stress less the perfect supercell's, averaged over the defect's own symmetry. Charged formation energies have Kumagai and Oba's correction, with r²SCAN's static permittivity and its slope in the strain. Their dipoles take the band edge's own slope, in place of the program's estimated offset. A barrier is a plain difference of energies.", "known_error": "This kind missed its check against measurements. The main methods missed five measured migration volumes, all small, by 93% of their mean size on average. Only one was in a host with a gap, germanium, where r²SCAN has the right sign but over twice the size. No saddle's anisotropy was checked. A migration volume can depend on the supercell's size, mostly in oxides and Ge. In r²SCAN a larger supercell changed 13 of 77 migration volumes by over 10% and 0.5 Å³, with a median of 19% among those. Ten of them were among the 32 in oxides, and two among the five in Ge.", "definitions": "Strain and stress are positive in tension. The conventional cell's a lies along x and its b in the plane of x and y, and tensors are listed as xx, yy, zz, yz, xz and xy. The elastic dipole is minus the formation energy's slope in the strain, with the atoms' chemical potentials fixed. The relaxation volume is that energy's slope in the pressure, where 1 Å³ is 6.24 meV/GPa. It's the crystal's change of volume at a fixed number of sites. An atom's listed neighbours are only its nearest, and may leave out bonds that are over about a tenth longer. So these volumes and the series leave out the new site that a vacancy's atom may take elsewhere, which its formation volume and enthalpy would include. A charged defect's values depend on where its electrons go, and have the Fermi level tied to the valence band's top unless they name the conduction band. Where a strain splits either edge, dipoles and slopes take its mean. The barrier is the saddle's energy over the lowest form's, which needn't lie beside it, and leaves out the defect's formation. The migration dipole is the saddle's less the mean over the lowest form's orientations, and a positive migration volume means that pressure raises the barrier. Under biaxial strain the crystal is a film on the named plane with a free face, and under uniaxial stress a bar along the named direction with free sides, both by linear elasticity. Slopes are for the printed orientation under each equivalent plane or direction. The series takes at each sign the one that lowers the energy most, as if the defect could turn, and does so for the form and the saddle separately, so it gives the easiest copy of this hop, which needn't be enough for long-range travel. The barrier's slopes hold only while a strain splits the lowest form's orientations by less than kT.", "notes": ["This charge needn't be the stable one at a given Fermi level.", "The series changes the barrier by more than the margin at which the search met another saddle on this path and another form. No such rival was strained, so at the larger strains this needn't be the barrier to travel.", "HSE06 has no value for the saddle, since its spin was shared out differently.", "DD-r²SCAN has no value for the saddle, since its spin was shared out differently.", "At a biaxial strain of -2% in r²SCAN, the saddle may have changed its form, as an atom moved 0.31 Å and its energy is 31 meV higher than the stresses account for."], "host_crystal": {"space_group": "P4_2/mnm", "a_b_c_Å": {"r²SCAN": [4.412, 4.412, 2.87], "HSE06": [4.408, 4.408, 2.861], "PBEsol": [4.428, 4.428, 2.884], "DD-r²SCAN": [4.369, 4.369, 2.844]}, "volume_per_atom_Å3": {"r²SCAN": 9.31, "HSE06": 9.27, "PBEsol": 9.42, "DD-r²SCAN": 9.05}, "bulk_modulus_GPa": {"r²SCAN": 241, "HSE06": 244, "PBEsol": 220, "DD-r²SCAN": 274}, "elastic_constants_in_r²SCAN_GPa": {"C11": 324, "C12": 181, "C13": 177, "C33": 581, "C44": 157, "C66": 259}, "band_gap_eV": {"r²SCAN": 2.5, "HSE06": 3.85, "PBEsol": 1.58, "DD-r²SCAN": 5.43}, "gap_under_pressure_meV_per_GPa": {"r²SCAN": 51.4, "HSE06": 52.8, "PBEsol": 51.4, "DD-r²SCAN": 52.1}}, "lowest_form": {"charge": 1, "net_spin_μB": 0, "structure_in_r²SCAN": {"point_group_within_0.1_Å": "mm2", "in_words": "One Cl has 2 Ge at 2.19 Å and 1 Ge at 2.52 Å, and lies 0.20 Å from a site of O, which in the perfect crystal has 3 neighbours at a mean 1.89 Å. A site of O, which in the perfect crystal has 3 neighbours at a mean 1.89 Å, is empty, with 1 Ge at 1.10 Å and 2 Ge at 1.97 Å from its middle. The host's other largest moves are Ge by 0.81 Å.", "nearest_atoms_Å": ["Cl 1.28 1.28 0.00", "Ge -0.50 -0.50 0.00", "Ge -2.18 -2.18 1.51", "Ge -2.18 -2.18 -1.50", "Ge 2.38 2.38 -1.53", "Ge 2.38 2.38 1.53"]}, "Bader_charges_and_volumes_in_r²SCAN": "Cl -0.55 e and 16.2 Å³; the perfect host's Ge +2.61 e and 5.9 Å³; the perfect host's O -1.31 e and 11.0 Å³", "elastic_dipole_eV": {"r²SCAN": [9.2, 9.2, 13.3, 0.0, 0.0, 11.2], "HSE06": [9.1, 9.1, 13.2, 0.0, 0.0, 11.7], "PBEsol": [8.1, 8.1, 12.0, 0.0, 0.0, 10.4], "DD-r²SCAN": [9.6, 9.6, 13.7, 0.0, 0.0, 12.1]}, "relaxation_volume_Å3": {"r²SCAN": 6.6, "HSE06": 6.3, "PBEsol": 6.3, "DD-r²SCAN": 6.0}, "relaxation_volume_with_the_Fermi_level_at_the_conduction_band_Å3": {"r²SCAN": 14.8, "HSE06": 14.8, "PBEsol": 14.5, "DD-r²SCAN": 14.4}}, "saddle": {"charge": 1, "net_spin_μB": 0, "structure_in_r²SCAN": {"point_group_within_0.1_Å": "1", "in_words": "One Cl has 3 Ge at 2.18 to 2.23 Å and 4 O at 2.52 to 2.61 Å, and lies 0.40 Å from a site of O, which in the perfect crystal has 3 neighbours at a mean 1.89 Å. One O lies between the sites, with 1 Ge at 1.74 Å and 1 Ge at 2.07 Å. A site of O, which in the perfect crystal has 3 neighbours at a mean 1.89 Å, is empty, with 2 Ge at 1.96 to 2.01 Å and 1 Ge at 2.17 Å from its middle. A site of O, which in the perfect crystal has 3 neighbours at a mean 1.89 Å, is empty, with 2 Ge at 1.81 to 1.86 Å and 1 Ge at 2.03 Å from its middle. The host's other largest moves are Ge by 0.35 Å and Ge by 0.34 Å.", "nearest_atoms_Å": ["O -0.40 0.30 0.43", "Cl 0.99 -1.25 -1.52", "Ge -0.06 1.75 1.32", "Ge -2.16 -0.60 -0.16", "Ge -2.25 -0.64 2.67", "Ge -0.15 1.64 -1.62", "Ge 2.47 -0.66 -0.02", "Ge 2.27 -0.49 -3.17", "Ge -0.25 -3.10 -1.62", "O 3.01 0.27 -1.56", "O -1.00 -2.13 -0.17", "O 0.86 0.80 -3.10", "O -0.96 -2.06 -3.05"]}, "Bader_charges_and_volumes_in_r²SCAN": "Cl -0.54 e and 16.0 Å³; O -1.23 e and 12.1 Å³", "elastic_dipole_eV": {"r²SCAN": [29.7, 34.5, 35.0, 0.0, 2.4, 6.3], "PBEsol": [29.3, 33.9, 40.7, -0.6, 1.8, 7.2]}, "relaxation_volume_Å3": {"r²SCAN": 21.7, "PBEsol": 23.9}, "relaxation_volume_with_the_Fermi_level_at_the_conduction_band_Å3": {"r²SCAN": 29.9, "PBEsol": 32.2}}, "hop": {"largest_moves_between_its_ends": "O by (2.2, 0.6, -1.3) Å", "barrier_eV": {"r²SCAN": 4.48, "PBEsol": 3.65}, "migration_dipole_eV": {"r²SCAN": [20.4, 25.3, 21.7, 0.0, 2.4, 6.3], "PBEsol": [21.2, 25.8, 28.7, -0.6, 1.8, 7.2]}, "migration_volume_Å3": {"r²SCAN": 15.1, "PBEsol": 17.6}, "slopes_of_the_barrier": {"meV_per_%_of_biaxial_strain": {"(0 0 1)": {"r²SCAN": -324, "PBEsol": -291}}, "meV_per_%_of_strain_under_uniaxial_stress": {"[1 0 0]": {"r²SCAN": -50, "PBEsol": -38}, "[0 1 0]": {"r²SCAN": -121, "PBEsol": -106}}}, "classical_rates_with_an_assumed_prefactor_of_1e13_per_s": {"at_400_°C": {"log10_of_hops_per_s": {"r²SCAN": -20.6, "PBEsol": -14.3}, "factor_at_1_GPa_of_pressure": {"r²SCAN": 0.2, "PBEsol": 0.15}, "range_of_the_methods_in_decades": 6.2}}}, "agreement_of_the_methods": "Each of the defect's volumes and slopes has 2 to 4 methods. Of the 8 that aren't close to zero, they agree on every sign, and their range is a median 10% of the largest size.", "series_in_r²SCAN": {"hydrostatic_pressure": {"volume_change_%": [-1.5, 0.0, 1.5], "pressure_GPa": [3.79, 0.0, -3.44], "lowest_form": {"mean_distance_from_Cl_to_its_2_nearest_Ge_Å": [2.179, 2.186, 2.193], "mean_distance_from_an_empty_site_of_O_to_its_neighbours_Å": [1.669, 1.682, 1.695]}, "saddle": {"mean_distance_from_Cl_to_its_3_nearest_Ge_Å": [2.202, 2.215, 2.227], "mean_distance_from_an_empty_site_of_O_to_its_neighbours_less_any_that_has_left_its_site_Å": [1.954, 1.976, 1.998]}, "barrier_eV": [4.822, 4.484, 4.141]}, "biaxial_strain_on_(0 0 1)": {"strain_%": [-2.0, -1.0, 0.0, 1.0, 2.0], "stress_GPa": [-8.91, -4.21, 0.0, 3.72, 6.98], "volume_change_per_unit_strain": 1.39, "lowest_form": {"mean_distance_from_Cl_to_its_2_nearest_Ge_Å": [2.188, 2.187, 2.186, 2.185, 2.185], "mean_distance_from_an_empty_site_of_O_to_its_neighbours_Å": [1.676, 1.679, 1.682, 1.684, 1.687]}, "saddle": {"mean_distance_from_Cl_to_its_3_nearest_Ge_Å": [2.179, 2.201, 2.215, 2.229, 2.242], "mean_distance_from_an_empty_site_of_O_to_its_neighbours_less_any_that_has_left_its_site_Å": [1.929, 1.958, 1.976, 1.991, 2.006]}, "barrier_eV": [5.097, 4.808, 4.484, 4.162, 3.849]}, "uniaxial_stress_along_[1 0 0]_unless_another_is_named": {"strain_%": [-1.0, 0.0, 1.0], "stress_GPa": [-2.09, 0.0, 2.06], "volume_change_per_unit_strain": 0.37, "lowest_form": {"mean_distance_from_Cl_to_its_2_nearest_Ge_Å": [2.186, 2.186, 2.186], "mean_distance_from_an_empty_site_of_O_to_its_neighbours_Å": [1.681, 1.682, 1.683]}, "saddle": {"direction": ["[1 0 0]", null, "[0 1 0]"], "mean_distance_from_Cl_to_its_3_nearest_Ge_Å": [2.211, 2.215, 2.219], "mean_distance_from_an_empty_site_of_O_to_its_neighbours_less_any_that_has_left_its_site_Å": [1.971, 1.976, 1.979]}, "barrier_eV": [4.531, 4.484, 4.362]}}, "run_times": ["r²SCAN relaxation and search for lower states of the perfect supercell, in the DFT code (144 atoms): 155 s on 8 vCPUs (Intel Xeon).", "r²SCAN relaxation and search for lower states, in the DFT code (143 atoms): 208 s on 8 vCPUs (Intel Xeon).", "r²SCAN relaxations and searches for lower states under strain of the perfect supercell, in the DFT code, 4 runs (144 atoms): 183 to 333 s each on 8 vCPUs (AMD EPYC).", "r²SCAN relaxations and searches for lower states under strain, in the DFT code (143 atoms): 1,385 s on 8 vCPUs (AMD EPYC 9755).", "r²SCAN saddle search and search for lower states, in the DFT code (143 atoms): 990 s on 8 vCPUs (Intel Xeon).", "r²SCAN saddle searches and searches for lower states under strain, in the DFT code (143 atoms): 4,306 s on 8 vCPUs (AMD EPYC 9755).", "HSE06 relaxation and search for lower states of the perfect supercell, in the DFT code (144 atoms): 21 s on one H200.", "HSE06 relaxation and search for lower states, in the DFT code (143 atoms): 25 s on one H100.", "HSE06 saddle search and search for lower states, in the DFT code (143 atoms): 297 s on one H100.", "PBEsol relaxation and search for lower states of the perfect supercell, in the DFT code (144 atoms): 51 s on 8 vCPUs (AMD EPYC).", "PBEsol relaxation and search for lower states, in the DFT code (143 atoms): 102 s on 8 vCPUs (AMD EPYC 9755).", "PBEsol saddle search and search for lower states, in the DFT code (143 atoms): 193 s on 8 vCPUs (AMD EPYC 9755).", "DD-r²SCAN relaxation and search for lower states of the perfect supercell, in the DFT code (144 atoms): 28 s on one H200.", "DD-r²SCAN relaxation and search for lower states, in the DFT code (143 atoms): 34 s on one H100.", "DD-r²SCAN saddle search and search for lower states, in the DFT code (143 atoms): 355 s on one H100."]}